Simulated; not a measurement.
{"formula": "SrPbO3", "space_group": "Pnma", "property": "the gap and the moments in a hybrid functional", "method": {"name": "a hybrid functional, starting from the crystal as relaxed in r²SCAN", "program": "dft", "settings": {"hybrid": "B3LYP"}, "run_in": "B3LYP", "as_run": ["The DFT code calculated the crystal as relaxed in r²SCAN, with no atom moved, in B3LYP, which has 20% exact exchange at every range, with parameters fitted to molecules."], "in_general": "Bands and any moments are made self-consistent in the hybrid from the ground state's magnetic order, with atoms held and without spin–orbit coupling. The less a crystal screens, the more exact exchange it needs. In our tests against 125 nonmagnetic solids' measured gaps, HSE06 was mostly nearer where PBE0 gave under 5 eV, which averaged 0.5 too wide. PBE0 was nearer above. Beyond 6.5 eV both fell short. The DFT code gives the levels and the moments, and our own scripts find the band edges among them."}, "notes": ["The DFT code calculated the crystal as relaxed in r²SCAN, with no atom moved, in B3LYP, which has 20% exact exchange at every range, with parameters fitted to molecules."], "values": {"band_gap_by_B3LYP_in_eV": 1.73}, "structure": {"cell": {"a": 6.013, "b": 8.355, "c": 5.876}, "sites": [["Sr", "4c", 0.0491, 0.25, 0.4875], ["Pb", "4a", 0, 0, 0], ["O", "4c", 0.4639, 0.25, 0.597], ["O", "8d", 0.2045, 0.5511, 0.7016]], "relaxed_in": "r²SCAN", "starting_structure": "a measured one from the Crystallography Open Database"}, "notes_on_the_results": {"notes": ["Band gap (B3LYP): 1.73 eV, direct, at Γ. r²SCAN's own gap is 1.00 eV, and direct."]}, "run_times": {"this_calculation": ["B3LYP single point with band energies (20 atoms, 64 k-points, bands at 2 k-points): 39 s on 16 vCPUs (AMD EPYC)."]}}